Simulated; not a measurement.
{"property": "formation energy and charge levels of a defect in a 2D semiconductor or insulator", "host": "monolayer SnS₂ (1T)", "formula": "SnS2", "defect": "H on a site of S", "symbol": "H_S", "series": ["Atoms on a site of S, in monolayer SnS₂, with what is put in changing", "Monolayers with H on the site of an anion, with the host changing"], "method": "Plane-wave PAW DFT in our DFT code, on a free-standing monolayer that repeats only in its plane, with no symmetry and no vibrations. r²SCAN+rVV10 made 76 rough relaxations in a cell of 36 sites at one k-point, from different sites, remade bonds, random moves and net spins, and from the lowest neutral shapes among 120 relaxations in the learned potential PET-MAD and in another. r²SCAN+rVV10 relaxed the lowest few at each charge in the main cell of 108 sites at Γ, and HSE06, which has no dispersion here, relaxed the lowest few of those, and each charge's shape at the next. r²SCAN+rVV10 also tried HSE06's lowest. rev-vdW-DF2 relaxed only r²SCAN+rVV10's lowest, or failing that HSE06's. Each of these three functionals has its own lattice, which is held. Forces were brought under 0.025 eV/Å. The charges from −2 to +2 were tried. The screened hybrid is a single point on HSE06's structure. It is r²SCAN with a share of exact exchange that follows the sheet's calculated screening, from 13% at short range to 100% at long range. Spin–orbit coupling is only in the values that name it, which are single points with any moment along the normal. Each listed charge's lowest state in the main cell was tested by our DFT code's search for lower electronic states. A charged cell is corrected to a lone defect by our own form of the dielectric-slab correction (after Komsa and others, Phys. Rev. X 4, 031044), with r²SCAN+rVV10's static polarisabilities and the far atoms' potentials.", "lab_check_and_known_error": "This kind missed its lab check for levels, sites and ionisation energies, and passed it for the type of doping. The levels were measured by tunnelling in Mo and W dichalcogenides on substrates, while these sheets are free, and are themselves uncertain by 0.1 to 0.35 eV. With spin–orbit shifts added, HSE06's one-electron levels missed 21 measured depths by 0.30 eV on average (14% of the gap, against a mark of 10%), mostly by being shallower, and ordered 87% of clearly different pairs rightly. Its charge transition levels missed 12 by 0.29 eV (15%), the screened hybrid's by 0.27 (14%), and both ordered only 55% rightly. HSE06 had the measured type of doping in 24 of 26 cases, and the site, shape or spin in 10 of 14, some of them measured on thicker crystals, and two hosts' ionisation energies missed by 3% on average. Before doubtful measurements were set aside those were 25 of 29, 10 of 15 and, for three hosts, 6%. No formation energy was checked against a measurement. In r²SCAN+rVV10, and mostly in Mo and W dichalcogenides, a cell about twice as large moved formation energies and levels by 0.02 eV on average (under 1% of the mean energy or gap), though a shallow carrier's can move by 0.2. In that functional VASP repeated 49 formation energies to 0.02 eV on average (0.7% of their mean size), and 99 levels to under 0.01 eV (0.3% of the gap). In 59 cases from across this kind, a search with three times the starts found an HSE06 state that was over 0.1 eV lower (4% of a typical gap) at 10 of 195 charges, by up to 0.85 eV, though at none in a Mo or W dichalcogenide.", "definitions": "A defect counts as named while its guests stay near their sites and no other atom leaves its own by most of a bond. Other defects of the same atoms, such as swaps, weren't searched in full. Charge transition levels are thermodynamic, between the lowest shapes and spins found at each charge, and include the weakly screened energy of charging a sheet in vacuum. Of the band gaps, only the screened hybrid's and G₀W₀'s have that energy too, so a level just beyond another method's edge (a negative depth) can be inside a free sheet's gap. The screened hybrid's depths can be a few tenths of an eV too large, as its gap is mostly wider than G₀W₀'s and lacks spin–orbit coupling. A substrate or a dielectric would narrow the gap, and make donors and acceptors shallower. A carrier spreads over the cell if its mean weight on the outer half of the atoms is over 60% of that on all. A charge that is only such a carrier isn't counted, and a method that doesn't hold a charge has no value for its levels. A defect that is positive at mid-gap acts as a donor, and one that is negative as an acceptor, while a neutral one may still be a deep trap. There two charges are given where a level lies within 0.1 eV, and a neutral defect's spread carrier counts as given up. The screening length is 2π times the in-plane polarisability. One-electron levels are Kohn–Sham eigenvalues above that method's valence band, aligned by the far atoms with no charge correction. They're among the ten bands on either side of the last filled one, less those that spread over the cell. Without spin or spin–orbit coupling each holds two electrons. HSE06's solid reservoirs have r²SCAN+rVV10's cells, which are scaled to its own minimum unless they hold layers, chains or molecules. In a limit that is rich in one of the host's elements, the monolayer sets the other's, and no further compound is considered. A method in which the monolayer is unstable against its elements has no such limits. Heights count from the bent sheet, and nearest atoms are in Å from the defect's middle, with z along the normal. Moments are Hirshfeld's. A small v is a vacancy.", "notes": ["At the charge +2, r²SCAN+rVV10 didn't hold a further hole at the defect.", "At the charge -2, r²SCAN+rVV10 didn't hold a further electron at the defect."], "host_values": {"lattice_constants_Å": {"HSE06": [3.66], "r²SCAN+rVV10": [3.655], "rev-vdW-DF2": [3.683]}, "bonds_in_HSE06_Å": {"Sn–S": [2.56]}, "band_gap_eV": {"HSE06": 2.52, "screened hybrid": 3.58, "r²SCAN+rVV10": 1.95, "rev-vdW-DF2": 1.48, "r²SCAN+rVV10 with spin–orbit coupling": 1.96, "G₀W₀ from r²SCAN, on HSE06's structure": 3.38}, "valence_band_from_the_vacuum_eV": {"HSE06": -7.44, "screened hybrid": -8.03, "r²SCAN+rVV10": -7.11, "rev-vdW-DF2": -6.95, "r²SCAN+rVV10 with spin–orbit coupling": -7.11}, "static_screening_length_in_r²SCAN+rVV10_Å": 46.2, "carriers_trapped_by_the_perfect_sheet": {"about": "In the same cells and methods, the sheet with no defect was searched for a pair of holes or of electrons that traps itself, from joined atoms and broken bonds, and in HSE06 for a single carrier, from a few distortions. A positive depth means that they are lower trapped than in the band, and a negative one that the state is metastable. No barrier to trapping was calculated, and none of this was checked against a measurement.", "states": [{"carriers": "two holes", "structure_in_HSE06": "Of the host's atoms, these have drawn together: S–S from 3.66 to 2.11 Å. Of the host's atoms, these have drawn apart: S–Sn from 2.56 to 3.73 Å and S–Sn from 2.56 to 3.74 Å. The sheet bends by 0.2 Å across the cell.", "transition": "(+2/0)", "above_the_valence_band_eV": {"HSE06": 0.08, "screened hybrid": 0.51, "r²SCAN+rVV10": -0.37}}]}, "formation_energy_eV_per_formula_unit": {"HSE06": -1.36, "r²SCAN+rVV10": -1.38, "rev-vdW-DF2": -1.11}}, "formation_energy_when_neutral_eV": {"from H₂ gas and α-S": {"HSE06": 2.17, "r²SCAN+rVV10": 2.23, "rev-vdW-DF2": 1.86}, "on the two limits": "They are lower bounds, since a guest's own compounds with the host's elements may form first, which can raise them by several eV.", "Sn-rich, with H from H₂ gas": {"HSE06": 1.49, "r²SCAN+rVV10": 1.54, "rev-vdW-DF2": 1.31}, "S-rich, with H from H₂ gas": {"HSE06": 2.17, "r²SCAN+rVV10": 2.23, "rev-vdW-DF2": 1.86}}, "charge_with_the_Fermi_level_at_mid_gap": {"HSE06": "+1", "screened hybrid": "+1", "r²SCAN+rVV10": "+1", "rev-vdW-DF2": "+1"}, "charges_stable_within_the_gap": {"HSE06": [1, 0, -1], "screened hybrid": [1, 0, -1]}, "charge_transition_levels": [{"transition": "(+1/0)", "from_the_vacuum_eV": {"HSE06": -5.54, "screened hybrid": -5.62, "r²SCAN+rVV10": -5.64, "rev-vdW-DF2": -5.85, "r²SCAN+rVV10 with spin–orbit coupling": -5.64}, "above_the_valence_band_eV": {"HSE06": 1.9, "screened hybrid": 2.4, "r²SCAN+rVV10": 1.47, "rev-vdW-DF2": 1.09, "r²SCAN+rVV10 with spin–orbit coupling": 1.48}, "below_the_conduction_band_eV": {"HSE06": 0.62, "screened hybrid": 1.18, "r²SCAN+rVV10": 0.48, "rev-vdW-DF2": 0.39, "r²SCAN+rVV10 with spin–orbit coupling": 0.48}}, {"transition": "(0/-1)", "from_the_vacuum_eV": {"HSE06": -5.15, "screened hybrid": -5.16, "r²SCAN+rVV10": -5.12, "rev-vdW-DF2": -5.36, "r²SCAN+rVV10 with spin–orbit coupling": -5.11}, "above_the_valence_band_eV": {"HSE06": 2.29, "screened hybrid": 2.86, "r²SCAN+rVV10": 2.0, "rev-vdW-DF2": 1.58, "r²SCAN+rVV10 with spin–orbit coupling": 2.0}, "below_the_conduction_band_eV": {"HSE06": 0.23, "screened hybrid": 0.72, "r²SCAN+rVV10": -0.04, "rev-vdW-DF2": -0.1, "r²SCAN+rVV10 with spin–orbit coupling": -0.04}}], "agreement_of_the_methods": "HSE06, r²SCAN+rVV10 and rev-vdW-DF2 agree on the sign of the formation energy from the elements, and span 0.37 eV, or 17% of the largest. HSE06, screened hybrid, r²SCAN+rVV10 and rev-vdW-DF2 agree on its charge at mid-gap. From the vacuum, the 4 functionals' (+1/0) levels span 0.31 eV, or 12% of HSE06's gap. From the vacuum, the 4 functionals' (0/-1) levels span 0.24 eV, or 10% of HSE06's gap.", "states": [{"charge": 1, "method": "HSE06", "net_spin_μB": 0, "structure": "One H lies 0.34 Å inwards and 0.53 Å sideways from a site of S, with 1 Sn at 1.77 Å. From it, that site's other neighbours are 2 Sn at 2.97 Å. The sheet bends by 0.2 Å across the cell.", "Bader_charges_e": ["H -0.39"], "one_electron_levels_in_the_gap_eV": {"HSE06": [], "r²SCAN+rVV10 with spin–orbit coupling": []}, "charge_correction_eV": 0.6, "nearest_atoms": ["H 0.00 0.00 1.06", "Sn 0.00 -1.53 0.17", "Sn 2.04 1.64 -0.35", "Sn -2.04 1.64 -0.35", "S 1.82 -0.56 -1.46", "S -1.81 -0.56 -1.47", "S 1.88 -2.61 1.52", "S -1.88 -2.61 1.52", "S -1.82 3.57 1.27", "S 1.82 3.57 1.27", "S 3.61 0.59 1.34", "S -3.61 0.59 1.34", "S 0.00 2.54 -1.55"]}, {"charge": 0, "method": "HSE06", "net_spin_μB": 1, "structure": "One H lies 0.43 Å inwards and 0.54 Å sideways from a site of S, with 1 Sn at 1.79 Å. From it, that site's other neighbours are 2 Sn at 2.58 and 3.03 Å.", "largest_moments_μB": ["Sn 0.28", "S 0.13", "S 0.13", "S 0.12", "S 0.10"], "Bader_charges_e": ["H -0.39"], "one_electron_levels_in_the_gap_eV": {"HSE06": ["1.63: up, filled, 63% on S, 32% on Sn, 6% on H", "2.40: down, empty, 63% on S, 34% on Sn"], "r²SCAN+rVV10 with spin–orbit coupling": ["1.52: filled", "1.85: empty"]}, "nearest_atoms": ["H 0.00 0.00 0.98", "Sn -1.33 0.79 0.07", "Sn 0.44 -2.35 0.01", "Sn 2.51 0.96 -0.42", "S -1.44 -1.28 -1.46", "S 0.48 1.89 -1.53", "S -3.20 -0.23 1.51", "S -1.29 2.98 1.44", "S 4.07 -0.13 1.29", "S 2.35 2.85 1.28", "S 2.34 -1.24 -1.55", "S 2.41 -3.38 1.47", "S -1.42 -3.43 1.53"]}, {"charge": -1, "method": "HSE06", "net_spin_μB": 0, "structure": "One H lies 0.38 Å inwards and 0.69 Å sideways from a site of S, with 1 Sn at 1.76 Å. From it, that site's other neighbours are 2 Sn at 2.56 and 3.06 Å. The sheet bends by 0.3 Å across the cell.", "Bader_charges_e": ["H -0.37"], "one_electron_levels_in_the_gap_eV": {"HSE06": ["0.19: filled, 92% on S, 7% on Sn", "1.43: filled, 65% on S, 31% on Sn, 5% on H"], "r²SCAN+rVV10 with spin–orbit coupling": ["0.19 (×2): filled", "1.43 (×2): filled"]}, "charge_correction_eV": 0.58, "nearest_atoms": ["H 0.00 0.00 1.11", "Sn -1.32 0.58 0.10", "Sn 0.50 -2.43 0.49", "Sn 2.55 0.71 -0.43", "S -1.27 2.84 1.44", "S -1.41 -1.50 -1.30", "S 0.52 1.67 -1.54", "S -3.20 -0.40 1.59", "S 2.38 2.64 1.26", "S 4.15 -0.32 1.33", "S 2.43 -1.48 -1.49", "S -1.55 -3.72 1.77", "S 2.70 -3.70 1.70"]}], "lowest_neutral_shapes_of_the_search": [{"method": "r²SCAN+rVV10, roughly, in the small cell", "above_the_lowest_eV": 0.0, "net_spin_μB": 1, "structure": "One H lies 0.51 Å inwards and 0.49 Å sideways from a site of S, with 1 Sn at 1.83 Å. From it, that site's other neighbours are 2 Sn at 2.42 and 2.96 Å."}, {"method": "r²SCAN+rVV10, roughly, in the small cell", "above_the_lowest_eV": 0.01, "net_spin_μB": 1, "structure": "One H lies 0.59 Å inwards and 0.42 Å sideways from a site of S, with 2 Sn at 2.03 Å. From it, that site's other neighbours are 1 Sn at 2.99 Å."}], "run_times": ["r²SCAN+rVV10 single point in our DFT code (36 atoms): 12 s on 4 vCPUs (AMD EPYC).", "r²SCAN+rVV10 rough relaxations of the search, up to eight in turn, in our DFT code, 16 runs (36 atoms): 61 to 1,384 s each on 4 vCPUs (AMD EPYC, Intel Xeon).", "relaxations with a learned potential, and not DFT (36 atoms): 8 s on one shared H100.", "relaxations with the learned potential PET-MAD, and not DFT (36 atoms): 51 s on 16 vCPUs (Intel Xeon).", "r²SCAN+rVV10 single point in our DFT code, 5 runs (108 atoms): 35 to 111 s each on 16 vCPUs (AMD EPYC).", "r²SCAN+rVV10 relaxation in our DFT code, 9 runs (108 atoms): 109 to 479 s each on 16 vCPUs (AMD EPYC, Intel Xeon).", "HSE06 single point in our DFT code (108 atoms): 15 s on one H200.", "HSE06 relaxation in our DFT code, 9 runs (108 atoms): 12 to 44 s each on one H200.", "HSE06 search for a lower electronic state in our DFT code, 3 runs (108 atoms): 34 to 42 s each on one H200.", "r²SCAN+rVV10 search for a lower electronic state in our DFT code, 3 runs (108 atoms): 154 to 335 s each on 16 vCPUs (AMD EPYC, Intel Xeon).", "screened hybrid single point in our DFT code (108 atoms): 28 s on one H200.", "screened hybrid single point with a search for a lower electronic state in our DFT code, 3 runs (108 atoms): 49 to 99 s each on one H200.", "rev-vdW-DF2 single point in our DFT code (108 atoms): 37 s on 16 vCPUs (AMD EPYC).", "rev-vdW-DF2 relaxation with a search for a lower electronic state in our DFT code, 3 runs (108 atoms): 113 to 366 s each on 16 vCPUs (AMD EPYC).", "r²SCAN+rVV10 spin–orbit single point in our DFT code (108 atoms): 14 s on one H200.", "r²SCAN+rVV10 spin–orbit single point with a search for a lower electronic state in our DFT code, 3 runs (108 atoms): 13 to 26 s each on one H200."]}